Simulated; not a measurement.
{"formula": "Bi2Ga2Cr2O9", "space_group": "Pbam", "property": "band gap and magnetic moments under pressure", "method": {"name": "r²SCAN+U (U = 1 eV on Cr), from cells of slightly less and more volume with the shape and atoms relaxed, at 0 K", "program": "dft", "known_error": "In our tests of r²SCAN on nine mostly stiff crystals without moments, the gap's dE/d ln V was on average 1.0 eV from the measured one and its dE/dP 7 meV per GPa, though a soft crystal's error per GPa can be many times that, and those tests say nothing of a magnet's slopes."}, "notes": ["The slopes leave out spin–orbit coupling, which can change them.", "The remaining notes are on the crystal's structure and ground state.", "In our tests on oxides, the gap in r²SCAN with a U missed measured ones by 0.5 eV on average, and was about as often too wide as too narrow.", "With spin–orbit coupling a gap in r²SCAN+U is usually too narrow, so it needn't be nearer the real one than the gap without.", "r²SCAN+U can choose the wrong magnetic order, or give one to a crystal that really has none."], "caution": "The crystal's structure or ground state is in some doubt; see the notes after the results.", "values": {"gap_slope_with_pressure_meV_per_GPa": -35.5, "gap_slope_with_log_volume_eV": 3.72, "least_direct_gap_slope_with_log_volume_eV": 3.37, "log_moment_slope_with_log_volume": 0.11, "hydrostatic_bulk_modulus_GPa": 105}, "structure": {"cell": {"a": 7.99, "b": 8.295, "c": 5.909}, "sites": [["Bi", "4g", 0.1746, 0.3301, 0], ["Ga", "4h", 0.1485, 0.6637, 0.5], ["Cr", "4e", 0, 0, 0.2574], ["O", "2d", 0, 0.5, 0.5], ["O", "4g", 0.1468, 0.0708, 0], ["O", "4h", 0.1339, 0.0935, 0.5], ["O", "8i", 0.1302, 0.7935, 0.2435]], "relaxed_in": "r²SCAN+U (U = 1 eV on Cr)", "starting_structure": "a guess, made by putting other elements into another crystal's structure, and relaxing or resizing it with learned potentials"}, "ground_state": {"method": "r²SCAN+U", "program": "dft", "energy_above_hull_meV_per_atom": 0, "band_gap_eV": 2.05, "band_gap_with_spin_orbit_eV": 1.92, "magnetic_order": "antiferromagnetic"}, "notes_on_the_results": {"notes": ["With 2% less and more volume (steps of 0.02 in ln V), and the shape and atoms relaxed, in the same magnetic order, the pressure changes by +2.18 and −2.02 GPa, which is a bulk modulus of 105 GPa. Each 1% of volume changes a by 0.44%, b by 0.29% and c by 0.27%.", "The r²SCAN+U gap changes by −77 meV when squeezed and by +72 meV when stretched, so dE/d ln V is 3.72 eV and dE/dP is −35.5 meV per GPa.", "The least direct gap changes by −69 meV when squeezed and by +66 meV when stretched, so its dE/d ln V is 3.37 eV and its dE/dP is −32.1 meV per GPa.", "The integral of the spin density's size, which is 0.41 μB per atom, changes by −0.21% when squeezed and by +0.22% when stretched, so d ln m/d ln V is 0.11.", "The remaining notes are on the crystal's structure and ground state.", "In rougher runs, whose k-points may differ, another magnetic order lies only 2.1 meV per Cr above the one that is given, and has a gap in r²SCAN+U that is about 0.4 eV wider.", "The ground state's band edges weren't searched for again with spin–orbit coupling, so its gap with that may be too wide."]}, "run_times": {"this_property": ["r²SCAN+U relaxation in a fixed cell, 6 runs (60 atoms, 72 k-points, spin-polarised): from 53 s (3 steps) to 2.3 min (5 steps) on 16 vCPUs (AMD EPYC), summing to 9.1 min.", "r²SCAN+U single point with band energies, 3 runs (60 atoms, 72 k-points, bands at 21 k-points, spin-polarised): 61 to 85 s each on 16 vCPUs (AMD EPYC), summing to 3.5 min.", "Together these used 3.4 vCPU-hours."]}}